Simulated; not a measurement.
{"formula": "YPd2In2", "space_group": "P4/nmm", "property": "orbital make-up of the electronic states", "method": {"name": "r²SCAN, with Löwdin's projections of the states", "program": "our DFT code", "known_error": "In our tests on 61 crystals, our DFT code and VASP agreed within 0.05 eV on a centre and 1 point on a share nine times in ten, but another choice of orbitals often changes a share by 10 to 60% of itself, and typically moves a centre by 0.1 eV, or by 0.3 for an early metal's d and 0.7 for a metal's p."}, "notes": ["Our DFT code projects the states on free atoms' orbitals, made orthogonal by Löwdin's method, and our own script averages over energy, so counts and shares are approximate.", "A shell's centre is the mean energy of the middle 80% of its filled states, over all its element's atoms, and its marks are the means around their 10% and 90% points. Its count includes its share of the bonds, so a formally empty shell has one too.", "Energies are from the Fermi level, and states are counted down to −12 eV, or −17 for Y 4d, In 5s and In 5p. A shell may have gaps between its marks, so its centre is a mean and needn't be a level. Weight in a distant band can pull a mark far out, and the centre too.", "Densities of states are of both spins, and are converged to about 5%, except beside narrow peaks and in dips. Those at the Fermi level are averaged over about 0.1 eV, so beside a steep edge they take in its tail.", "The rest of the states lies in shells that aren't named, such as most elements' outer s, or in no orbital, as between the atoms. Most metals' empty p shells aren't projected on, so their neighbours' counts and shares take in part of that weight.", "The d shell of Y is wide enough to take in part of the neighbours' states, so its weight in the filled states and at the Fermi level can be too high.", "These states are calculated without spin–orbit coupling, which would split In 5p."], "caution": "The crystal's structure or ground state is in some doubt; see the notes after the results.", "values": {"filled_shells": {"Y 4d": {"electrons_per_atom": 1.8, "centre_eV": -2.24, "lower_mark_eV": -5.7, "upper_mark_eV": -0.3}, "Pd 4d": {"electrons_per_atom": 9.3, "centre_eV": -3.21, "lower_mark_eV": -4.3, "upper_mark_eV": -2.0}, "In 5s": {"electrons_per_atom": 1.1, "centre_eV": -6.02, "lower_mark_eV": -8.3, "upper_mark_eV": -1.6}, "In 5p": {"electrons_per_atom": 2.2, "centre_eV": -2.86, "lower_mark_eV": -6.3, "upper_mark_eV": -0.5}}, "states_at_the_fermi_level_per_eV_per_atom": 0.52, "mean_states_per_eV_per_atom_in_ranges_from_the_fermi_level": {"−1.5 to 0 eV": 0.48, "−0.3 to 0 eV": 0.46, "0 to 0.3 eV": 0.55, "0 to 1.5 eV": 0.5}, "shares_at_the_fermi_level_percent": {"In 5p": 40, "Y 4d": 33, "Pd 4d": 16, "In 5s": 4, "the rest": 7}, "states_at_the_fermi_level_per_eV_per_atom_of_its_element": {"Y 4d": 0.87, "Pd 4d": 0.21, "In 5s": 0.046, "In 5p": 0.52}}, "structure": {"origin_choice": 2, "cell": {"a": 4.19, "c": 12.166}, "sites": [["Y", "2c", 0.25, 0.25, 0.267], ["Pd", "2a", 0.75, 0.25, 0], ["Pd", "2c", 0.25, 0.25, 0.6503], ["In", "2b", 0.75, 0.25, 0.5], ["In", "2c", 0.25, 0.25, 0.8654]], "relaxed_in": "r²SCAN", "starting_structure": "a guess, made by putting other elements into a known structure and scaling its cell"}, "ground_state": {"method": "r²SCAN", "program": "our DFT code", "energy_above_hull_meV_per_atom": 111, "magnetic_order": "none"}, "notes_on_the_results": {"notes": ["Within 1.5 eV of the Fermi level the density of states, per eV and atom and averaged over about 0.1 eV, is highest (0.58) at +0.35 eV. Within 1.5 eV of the Fermi level it is lowest (0.39) at the upper end of that range.", "The remaining notes are on the crystal's structure and ground state.", "The crystal's relaxation moved far from the starting structure.", "Another structure of this formula, one from Alexandria in space group P2_1/m, lies 77 meV per atom below the crystal."]}, "run_times": {"this_property": ["Our DFT code, r²SCAN single point with density of states (10 atoms, 243 k-points, 1,536-point k-mesh for the density of states): 21 s on 16 vCPUs (Intel Xeon)."]}}